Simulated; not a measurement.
{"formula": "TaCoSn", "space_group": "F-43m", "property": "piezoelectric response", "method": {"name": "r²SCAN, from the Berry phases and stresses of strained cells, the Born charges and the vibrations at Γ, at 0 K", "program": "dft", "known_error": "In our tests of r²SCAN on three crystals like wurtzite, d₃₃ was 2 to 20% from the measured one, and a soft crystal's coefficients, or those whose electrons' and atoms' parts largely cancel, can be much further off."}, "notes": ["The coefficients are the independent ones of one domain, in Voigt's notation, with x along a and y in the plane of a and b. e is for a held strain, and d for a free crystal.", "The values leave out spin–orbit coupling.", "The remaining notes are on the crystal's structure and ground state.", "In an intermetallic compound, boride, carbide or silicide of a transition metal, the gap in r²SCAN can be too wide as well as too narrow."], "structure": {"cell": {"a": 5.919}, "sites": [["Ta", "4a", 0, 0, 0], ["Co", "4c", 0.25, 0.25, 0.25], ["Sn", "4b", 0.5, 0.5, 0.5]], "relaxed_in": "r²SCAN", "starting_structure": "a calculated one from the Materials Cloud three-dimensional crystals database, as copied in the data set Massive Atomic Diversity"}, "values": {"largest_longitudinal_e_C_per_m2": 1.4, "largest_longitudinal_d_pC_per_N": 8.4, "largest_shear_d_pC_per_N": 14.5, "size_of_hydrostatic_d_pC_per_N": 0.0, "largest_longitudinal_g_mV_m_per_N": 30.1, "largest_thickness_coupling_k2_percent": 2.5, "largest_shear_thickness_coupling_k2_percent": 6.3, "largest_clamped_film_e31f_C_per_m2": 1.52, "largest_harvesting_figure_GPa": 8.6, "e_C_per_m2": {"e14": -1.22}, "d_pC_per_N": {"d14": -14.5}, "elastic_constants_GPa": {"C11": 336, "C12": 102, "C44": 83.5}}, "ground_state": {"method": "r²SCAN", "program": "dft", "energy_above_hull_meV_per_atom": 0, "magnetic_order": "none"}, "notes_on_the_results": {"notes": ["The longitudinal e is largest in size along [111], at −1.40 C/m². Of that, −0.47 comes from the electrons with the atoms held, and −0.93 from the atoms' shifts, to which the vibration at 261 cm⁻¹ (80% Co and 16% Sn, by kinetic energy) gives −1.20.", "A plate's most nearly longitudinal thickness vibration has a coupling k² of up to 2.5%, with the plate's normal along [111]. Along it, the static permittivity with the cell held is 29.5, and the stiffness against stretching is 291 GPa. A shear thickness vibration's k² is up to 6.3%, with the normal along [110].", "In a film that its substrate holds in the plane, the transverse coefficient e₃₁,f, which is the charge on its faces for a stretch in the plane, is up to 1.52 C/m² in size, with the film's normal along (x, y, z) = (0.41, 0.41, 0.81). The harvesting figure e₃₁,f²/ε is up to 8.6 GPa, with the normal along (x, y, z) = (0.41, 0.41, 0.81), where the film's relative permittivity is 30.4.", "In size, the largest longitudinal d is 8.4 pC/N, along [111]. The largest voltage coefficient g of a plate with electrodes on its faces, which is d over the free crystal's permittivity, both along its normal, is 30.1 mV m/N, along [111]. The largest shear coefficient of any cut is 14.5 pC/N in size, with the field along [001], and the shear in the plane normal to the field. The crystal isn't polar, so an equal pressure on all sides gives no polarisation."]}, "run_times": {"this_property": ["r²SCAN DFPT Γ-point phonons, permittivity and Born charges with their ground state (3 atoms, 7×7×7 k-mesh, 8×8×8 k-mesh for the field's response in a reduced basis): 69 s on 4 vCPUs (AMD EPYC).", "r²SCAN single point with Berry-phase polarisation, 3 runs (3 atoms, 8×8×8 k-mesh): 5 to 10 s each on 4 vCPUs (AMD EPYC), summing to 24 s.", "Together these used 6.2 vCPU-minutes."]}}